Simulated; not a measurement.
{"formula": "CaPt4Tl", "space_group": "F-43m", "property": "electric field gradients and quadrupole couplings", "method": {"name": "r²SCAN", "program": "dft", "known_error": "These runs use's own PAW data, which differ from the ground state's."}, "notes": ["The gradients are for atoms at rest. Vzz is the tensor's principal value of largest size.", "Spin–orbit coupling is left out, which can move the gradients at and beside Pt and Tl. In our tests it moved some heavy elements' by next to nothing, and Bi's in Bi₂Se₃ by over half.", "We haven't compared a gradient at Pt with measurement, so the known error doesn't cover it."], "values": {"sites": {"Ca": {"Vzz_1e21_V_per_m2": 0.0}, "Pt": {"Vzz_1e21_V_per_m2": -27.4, "asymmetry": 0.0, "Vzz_axis": "along ⟨111⟩"}, "Tl": {"Vzz_1e21_V_per_m2": 0.0}}}, "structure": {"cell": {"a": 7.639}, "sites": [["Ca", "4a", 0, 0, 0], ["Pt", "16e", 0.6247, 0.6247, 0.6247], ["Tl", "4c", 0.25, 0.25, 0.25]], "relaxed_in": "r²SCAN", "starting_structure": "a calculated one, made by putting other elements into a structure from the Materials Project or the Crystallography Open Database and relaxing it with the learned potential PET-OMat"}, "ground_state": {"method": "r²SCAN", "program": "dft", "energy_above_hull_meV_per_atom": 0, "magnetic_order": "none"}, "notes_on_the_results": {"notes": ["Among the atoms of Pt, Vzz lies along 4 different directions.", "By Löwdin's projections in the DFT code, Pt's d orbitals hold 9.01 electrons, and dxy + dx²−y² − (dxz + dyz)/2 − dz² is +0.19, with z along the axis of Vzz. These counts move charge from anions to cations, so they compare only between sites with like neighbours, and to about 0.03 electron. A positive imbalance makes Vzz more positive, but uneven p orbitals, which aren't counted, often outweigh it.", "The gradient at Pt is what is left of large parts that cancel."]}, "run_times": {"this_property": ["r²SCAN single point with electric field gradients (6 atoms, 15×15×15 k-mesh): 39 s on 4 vCPUs (Intel Xeon).", "r²SCAN single point with electric field gradients on a coarser k-mesh as a check (6 atoms, 12×12×12 k-mesh): 31 s on 4 vCPUs (Intel Xeon).", "r²SCAN single point (6 atoms, 9×9×9 k-mesh): 11 s on 4 vCPUs (Intel Xeon).", "Together these used 5.4 vCPU-minutes."]}}